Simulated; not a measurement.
{"formula": "MgBeSn2P4", "space_group": "I-4", "property": "relaxed structure and formation energy", "method": {"name": "r²SCAN", "program": "dft", "known_error": "On compounds other than oxides and halides in our tests, it missed measured formation enthalpies by 0.06 eV per atom and volumes by 1.6% on average. Its competing phases and elements may have used any of our builds. Put on one zero, their energies agreed within 0.13 meV per atom in nine of ten, but about one magnetic run in fifty ended in another state."}, "notes": ["A learned potential took the relaxation's first steps, and DFT finished it. No distortion of lower symmetry was looked for, except any that an order of spins or orbitals brings, so the crystal may be unstable against one.", "The values with spin–orbit coupling rest on a further run, with no atom moved. All the others leave it out.", "The hull is built from a list of measured and predicted phases of these elements, in the same method. Most of those were relaxed by a learned potential and then loosely by DFT, which in a few left the potential's cell as it was.", "A label such as Sn1 counts that element's sites, in the structure's order.", "Our list of phases has no other structure of this formula, so none was compared.", "The gap in r²SCAN is typically 20 to 30% too narrow, by our tests."], "structure": {"cell": {"a": 5.613, "c": 11.34}, "sites": [["Mg", "2a", 0, 0, 0], ["Be", "2c", 0, 0.5, 0.25], ["Sn", "2b", 0, 0, 0.5], ["Sn", "2d", 0, 0.5, 0.75], ["P", "8g", 0.2251, 0.2739, 0.1346]], "relaxed_in": "r²SCAN", "before_relaxation": {"source": "a calculated one from the Open Quantum Materials Database", "space_group": "I-4", "cell": {"a": 5.632, "c": 11.398}, "sites": [["Mg", "2a", 0, 0, 0], ["Be", "2c", 0, 0.5, 0.25], ["Sn", "2b", 0, 0, 0.5], ["Sn", "2d", 0, 0.5, 0.75], ["P", "8g", 0.2221, 0.2749, 0.1349]]}}, "values": {"formation_energy_eV_per_atom": -0.328, "energy_above_hull_meV_per_atom": 30, "cohesive_energy_eV_per_atom": 3.52, "band_gap_eV": 1.45, "gap_is_direct": false, "least_direct_gap_eV": 1.52, "density_g_per_cm3": 3.67, "volume_Å3_per_atom": 22.33, "magnetic_order": "none", "formation_energy_with_spin_orbit_eV_per_atom": -0.326, "band_gap_with_spin_orbit_eV": 1.43, "least_direct_gap_with_spin_orbit_eV": 1.5, "dimensions_of_bonding": 3, "is_polar": false, "nearest_neighbours_Å": {"Be–P": 2.22, "Mg–P": 2.51, "Sn–P": 2.51}, "neighbours": {"Mg": "4 P at 2.51 Å [MgP₄ tetrahedron, angles 105 to 112°]", "Be": "4 P at 2.22 Å [BeP₄ tetrahedron]", "Sn1": "4 P at 2.51 Å [SnP₄ tetrahedron, angles 105 to 112°]", "Sn2": "4 P at 2.54 Å [SnP₄ tetrahedron, angles 105 to 118°]", "P": "1 Be at 2.22 Å, 1 Mg at 2.51 Å and 2 Sn at 2.51 and 2.54 Å"}, "shortest_distances_of_other_pairs_Å": {"Mg–Sn": 3.97, "Be–Sn": 3.97, "Mg–Be": 3.99, "Sn–Sn": 3.99}, "lowest_mixture_of_other_formulas": [{"formula": "MgSnP2", "space_group": "I-42d", "share_of_atoms": 0.5, "formation_energy_eV_per_atom": -0.415, "structure_is_from": "the Materials Project"}, {"formula": "BeP2", "space_group": "C2/c", "share_of_atoms": 0.375, "formation_energy_eV_per_atom": -0.401, "structure_is_from": "the Materials Project"}, {"formula": "Sn", "share_of_atoms": 0.125}], "energy_above_that_mixture_meV_per_atom": 30}, "notes_on_the_results": {"notes": ["Through its 4 P, Mg shares corners with 4 Be and 8 Sn. Through its 4 P, Be shares corners with 4 Mg and 8 Sn. Through its 4 P, each Sn shares corners with 4 Mg, 4 Be and 4 Sn (Sn–P–Sn 104°).", "The formation energy is relative to hcp Mg, hcp Be, grey Sn and black P (measured enthalpies usually start from red P or else from white P, which lies higher).", "No moments survive from a start with parallel spins.", "The band gap is indirect, from Γ to the zone-boundary point k = (0.5, 0.5, 0). The least direct gap lies at Γ. Here k is in the reciprocal axes of the conventional cell."]}, "run_times": {"relaxation_and_ground_state": ["The learned potential PET-MAD, first guess at the structure, which DFT may not use (8 atoms): 12 s on 4 vCPUs (Intel Xeon).", "r²SCAN single point, 3 runs (8 atoms): from 6 s (200 k-points) to 7 s (4×4×4 k-mesh, spin-polarised) on 4 vCPUs (AMD EPYC), summing to 19 s.", "r²SCAN relaxation (8 atoms, 4×4×4 k-mesh, 4 steps): 10 s on 4 vCPUs (AMD EPYC).", "r²SCAN single point with band energies, 2 runs (8 atoms, 4×4×4 k-mesh): 6 s (bands at 19 k-points) and 7 s (bands at 49 k-points) on 4 vCPUs (AMD EPYC).", "r²SCAN+SOC single point with band energies (8 atoms, 32 k-points, bands at 8 k-points): 9 s on 4 vCPUs (AMD EPYC).", "Together these used 4.2 vCPU-minutes."]}}